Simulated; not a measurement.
{"formula": "ZnGa2Te4", "space_group": "I-4", "property": "point defect", "of": {"defect": "Te vacancy"}, "method": {"name": "DD-RSH-CAM supercell at one k-point, with the atoms held where r²SCAN+rVV10 left them after a search in PBEsol, and corrected for its size", "program": "VASP 6.6.1, with our DFT code for the band gap and the permittivities, and pydefect 0.10.1 for the correction", "known_error": "Seven anion vacancies' levels were 0.2 eV from measured ones on average."}, "notes": ["Charges from +2 to −2 were calculated, in a supercell of 56 atoms whose images lie 11.9 Å apart. There, at one mean-value k-point, away from Γ, VASP relaxed 13 defect structures with PBEsol, and then, with r²SCAN+rVV10, the best at each charge that the defect held. A relaxation stops, often at its first step in the second functional, once it is predicted to gain under 4 meV more in the first or 8 meV in the second, and that gain is counted. One that runs out of steps may have up to 50 meV left. The size correction (after Kumagai and Oba) uses a static permittivity of 11.4 to 11.9 by axis.", "The remaining notes are on the crystal's structure and ground state.", "The gap in r²SCAN+rVV10 is typically 20 to 30% too narrow, by our tests.", "With spin–orbit coupling a gap in r²SCAN+rVV10 is usually too narrow, so it needn't be nearer the real one than the gap without."], "caution": "Some of these results are doubtful; see the notes after them.", "values": {"host_band_gap_eV": 1.97, "stable_charges": [2, 0, -1, -2], "transition_levels": [{"charges": "+2/0", "above_valence_band_eV": 0.46, "below_conduction_band_eV": 1.51}, {"charges": "0/-1", "above_valence_band_eV": 1.56, "below_conduction_band_eV": 0.41}, {"charges": "-1/-2", "above_valence_band_eV": 1.57, "below_conduction_band_eV": 0.4}]}, "structure": {"cell": {"a": 5.971, "c": 11.811}, "sites": [["Zn", "2a", 0, 0, 0], ["Ga", "2b", 0, 0, 0.5], ["Ga", "2c", 0, 0.5, 0.25], ["Te", "8g", 0.2327, 0.2645, 0.6335]], "relaxed_in": "r²SCAN+rVV10", "starting_structure": "a calculated one from the Materials Project"}, "ground_state": {"method": "r²SCAN+rVV10", "program": "our DFT code", "energy_above_hull_meV_per_atom": 0, "magnetic_order": "none"}, "notes_on_the_results": {"notes": ["VASP then ran DD-RSH-CAM on five of the defect's structures and on the perfect cell, with the atoms held. Those are the states that were stable in r²SCAN or might become so, and the hybrid hasn't tested any other charge. The valence-band top is the perfect cell's highest level, moved by r²SCAN's step from its k-point to the true top, and the gap of 2.0 eV is DD-RSH-CAM's by our DFT code. These values leave out spin–orbit coupling, which narrows the ground state's gap by 0.27 eV. DD-RSH-CAM's share of exact exchange falls from 100% at short range to 11% at long range, which is the inverse of the crystal's electronic permittivity, and is half way between at 0.4 Å.", "As the Fermi level rises through the gap, the defect's charge goes from +2 to 0, then −1, then −2. (+2/0) lies 0.46 eV above the valence-band top and 1.51 eV below the conduction-band bottom. It takes more than one electron at once (negative U), and there the charge +1 lies 0.36 eV higher. (0/−1) lies 1.56 eV above the valence-band top and 0.41 eV below the conduction-band bottom. (−1/−2) lies 1.57 eV above the valence-band top and 0.40 eV below the conduction-band bottom.", "Counting from the valence-band top, the study from r²SCAN+rVV10's energies, in HSE06's gap of 1.8 eV, has (+2/0) at 0.28 eV; (0/−1) at 1.28 eV; (−1/−2) at 1.44 eV. That puts (+2/0) 1.52 eV, (0/−1) 0.52 eV and (−1/−2) 0.37 eV below HSE06's conduction-band bottom.", "At a charge of +2, its 2 nearest Ga (at first 2.63 Å away) move about 0.65 Å outwards, and its nearest Zn (at first 2.65 Å away) moves about 0.65 Å outwards. At a charge of 0, its 2 nearest Ga (at first 2.63 Å away) move about 0.55 Å inwards, and its nearest Zn (at first 2.65 Å away) moves about 0.6 Å outwards. At a charge of −1, with one unpaired electron and 65% of the atoms' spin on two Ga and two Te, its 2 nearest Ga (at first 2.63 Å away) move about 0.65 Å inwards, and its nearest Zn (at first 2.65 Å away) moves about 0.55 Å outwards. At a charge of −2, its 2 nearest Ga (at first 2.63 Å away) move about 0.75 Å inwards, and its nearest Zn (at first 2.65 Å away) moves by under 0.05 Å on average.", "The charge −1 is stable by only 0.01 eV, which is within this method's error, so it may not be stable at all."]}, "run_times": {"this_property": ["Our DFT code, r²SCAN DFPT permittivity and Born charges with their ground state (7 atoms, 75 k-points, 7×7×7 k-mesh for the density and further k-points of its own for the field's response): 2.4 min on 4 vCPUs (Intel Xeon 6975P-C).", "Our DFT code, RPA@r²SCAN dielectric matrix at one q-point with its ground state (7 atoms, 4 k-points, 878 empty bands, 150 eV screening cutoff): 18 s on 16 vCPUs (AMD EPYC).", "Our DFT code, DD-RSH-CAM single point (7 atoms, 75 k-points): 63 s on 16 vCPUs (AMD EPYC).", "Our DFT code, DD-RSH-CAM's screened stand-in single point with band energies (7 atoms, 75 k-points, bands at 4 k-points): 98 s on 16 vCPUs (AMD EPYC).", "Our DFT code, r²SCAN single point, 2 runs (7 atoms): 6 s (4×4×4 k-mesh) and 13 s (200 k-points) on 4 vCPUs.", "Our DFT code, r²SCAN single point with band energies, 2 runs (7 atoms, 4×4×4 k-mesh): 8 s (bands at 27 k-points) and 18 s (bands at 62 k-points) on 4 vCPUs.", "Our DFT code, HSE06 single point with band energies (7 atoms, 75 k-points, bands at 4 k-points): 1.8 min on 16 vCPUs (AMD EPYC).", "Our DFT code, r²SCAN single point with band energies (7 atoms, 5×5×5 k-mesh, bands at 4 k-points): 9 s on 4 vCPUs (AMD EPYC).", "Our DFT code, r²SCAN DFPT Γ-point phonons, permittivity and Born charges with their ground state (7 atoms, 75 k-points, 7×7×7 k-mesh for the density and further k-points of its own for the field's response): 65 s on 16 vCPUs (AMD EPYC).", "pydefect, finite-size charge corrections, 18 runs: 2 to 4 s each on 4 vCPUs, summing to 61 s.", "Its runs, timed or not, include those on the perfect crystal, and the semilocal search for the defect's structures."]}}